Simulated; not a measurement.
{"formula": "TiPd3", "space_group": "P6_3/mmc", "property": "phonon-limited electrical resistivity", "method": {"name": "Harmonic phonons and their coupling to the electrons by linear response in r²SCAN, without spin–orbit coupling, and then the Boltzmann equation, whose result our own script scales to the converged plasma energy", "program": "dft", "known_error": "In our tests it gave 0.35 to 1.6 times the measured resistivities of 37 compounds, and typically 0.85 times."}, "notes": ["Its metals are perfectly ordered here, and a real alloy of them may not be. The resistivity is the ordered model's. Scattering by disorder is left out, and can far outweigh the phonons', so the disordered alloy's may be many times higher.", "The mesh of phonons stands for a supercell 11 Å wide. The electrons' smearing of 0.4 eV, with which the phonons were calculated, can hide a weak charge-density wave. For the sums over the Fermi surface, the phonons and their coupling were interpolated onto a much denser mesh.", "The resistivity that is given without an axis is the inverse of the conductivity's mean over directions, the mean free path is a mean too, and the plasma energy a root mean square.", "In our tests on 20 superconductors, λ in r²SCAN was typically 1.5 times the value inferred from experiment."], "caution": "Some of these results are doubtful; see the notes after them.", "values": {"resistivity_300K_microohm_cm": 36, "resistivity_by_axis_300K_microohm_cm": {"a": 37, "c": 33}, "resistivity_rise_300K_percent_per_K": 0.37, "resistivity_77K_microohm_cm": 5.1, "resistivity_of_8nm_wire_along_best_of_three_axes_300K_microohm_cm": 87, "current_weighted_mean_free_path_300K_nm": 19, "drude_lifetime_300K_fs": 25, "electronic_thermal_conductivity_by_wiedemann_franz_300K_W_per_m_K": 20, "plasma_energy_eV": 2.3, "plasma_energy_by_axis_eV": {"a": 2.2, "c": 2.6}, "root_mean_square_fermi_speed_1e6_m_per_s": 0.29, "states_of_both_spins_at_fermi_level_per_eV_per_atom": 0.37, "electron_phonon_coupling_lambda": 0.22, "transport_electron_phonon_coupling": 0.22, "phonon_energy_below_which_half_of_the_transport_coupling_lies_meV": 19, "phonon_energy_below_which_half_of_the_resistivity_at_77K_lies_meV": 18}, "structure": {"cell": {"a": 5.506, "c": 8.993}, "sites": [["Ti", "2a", 0, 0, 0], ["Ti", "2c", "1/3", "2/3", 0.25], ["Pd", "6g", 0.5, 0, 0], ["Pd", "6h", 0.8336, 0.6672, 0.25]], "relaxed_in": "r²SCAN", "starting_structure": "a calculated one from the Materials Project"}, "ground_state": {"method": "r²SCAN", "program": "dft", "energy_above_hull_meV_per_atom": 0, "magnetic_order": "none"}, "notes_on_the_results": {"notes": ["In μΩ cm, the resistivity is 1207 times the transport coupling, λ_tr, over the square of the plasma energy in eV, times 0.95 for how fully 300 K excites the phonons, and times 0.79 for the rest: the current favours the states that scatter least, and the bands change within kT of the Fermi level. The rise with temperature and the value at 77 K are by Ziman's formula, which at 77 K lay 10 to 80% above the full Boltzmann equation in our tests.", "The wire is a square one along c, the best of three directions at right angles, whose walls scatter every electron diffusely. Wires in other directions may differ: in our two tests on cubic metals, they gave up to 7% more in NiAl, and about twice as much in ReO₃.", "The mean free path isn't scaled to the converged plasma energy, and its convergence with the mesh for the Fermi surface wasn't checked. With an eighth of the points on the mesh for the Fermi surface, the resistivity comes out within 1%, and the wire's differs by 1%. The full mesh's density of states is within 3% of the converged one. The phonons' own mesh wasn't refined."]}, "run_times": {"this_property": ["r²SCAN single point, 2 runs (16 atoms): 8 s (48 k-points) and 28 s (486 k-points) on 4 vCPUs (AMD EPYC).", "r²SCAN relaxation (16 atoms, 245 k-points, 2 steps): 7 s on 16 vCPUs (AMD EPYC).", "r²SCAN DFPT electron–phonon coupling with its ground state, Boltzmann resistivity and Eliashberg equations (16 atoms, 6×6×6 k-mesh, 2×2×2 q-mesh, 16×16×16 fine k- and q-mesh): 26 min on 60 vCPUs (Intel Xeon).", "Together these used 27 vCPU-hours."]}}